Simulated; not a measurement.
{"formula": "UPd2Ga", "space_group": "Pnma", "property": "surface energy and work function", "of": {"face": "(1 0 0)", "termination": "U, with Ga at 0.62 Å beneath it as cut"}, "method": {"name": "r²SCAN on a slab", "program": "dft", "known_error": "In our r²SCAN tests on four faces of Fe and Ni, work functions were 0.25 to 1.0 eV too low, and Fe's mean surface energy matched measurement; other magnets' are untested."}, "notes": ["The slab was started in the crystal's magnetic order, and no other was tried at the face.", "Its f electrons can settle in other orbitals than the crystal's, which isn't checked directly. In our tests that moved a metal's surface energy by about 0.1 J/m², and made an oxide's far too high.", "The surface stress is rough: in our test on one face of a metal, it went from 0.8 to 1.9 N/m with the mesh and the thickness.", "The moments are sizes, for each element's outermost atoms, however deep those lie. Each is within a sphere whose radius is about 0.4 of its atom's shortest bond, so a change in that bond at the face changes the value by that alone.", "The cut breaks 19.8 U–Pd (3.09 to 3.25 Å), 9.9 Pd–Ga (2.66 to 2.67 Å), 9.9 U–Ga (3.03 to 3.10 Å) and 5.0 Pd–Pd (2.94 to 2.96 Å) bonds per nm², for the two new faces together.", "The slab is bare and stoichiometric. A learned potential (PET-OMat) chose its cut and starting positions, from which r²SCAN relaxed it. A reconstruction may have been missed, and no other thickness was tried.", "The values leave out spin–orbit coupling.", "The remaining notes are on the crystal's structure and ground state.", "A partly filled 5f shell has several states in r²SCAN, and a calculation can end in one that is up to 0.1 eV per atom above the lowest, with another gap and another ranking of the magnetic orders. In our tests, r²SCAN's volumes for metals with moments on uranium ran from 4% too small to 7% too large.", "DFT can miss strong correlation in the 5f bands of uranium, so the real states at the Fermi level may be quite different.", "r²SCAN can give a metal moments that are too large, or that the real one lacks, and can choose the wrong order."], "caution": "The crystal's structure or ground state is in some doubt; see the notes after the results.", "values": {"surface_energy_J_per_m2": 1.35, "work_function_eV": 2.81, "tensile_surface_stress_averaged_over_directions_N_per_m": 1.2, "outer_atoms_move_out_from_slab_middle_A": {"U": -0.24}, "moment_within_spheres_of_topmost_atoms_μB": {"U": 2.68}, "their_moment_within_spheres_in_the_crystal_μB": {"U": 2.46}}, "structure": {"cell": {"a": 7.459, "b": 7.079, "c": 5.701}, "sites": [["U", "4c", 0.0332, 0.25, 0.1493], ["Pd", "8d", 0.1817, 0.052, 0.5794], ["Ga", "4c", 0.3833, 0.25, 0.8443]], "relaxed_in": "r²SCAN", "starting_structure": "a calculated one from the Materials Project", "slab": {"atoms": 64, "thickness_A": 14.9, "surface_cell": {"a": 9.08, "b": 9.1, "gamma": 77.7}}}, "ground_state": {"method": "r²SCAN", "program": "dft", "energy_above_hull_meV_per_atom": 2, "magnetic_order": "antiferromagnetic"}, "notes_on_the_results": {"notes": ["The remaining notes are on the crystal's structure and ground state.", "The ground state's moments on uranium are the spins alone, without the orbital moments that spin–orbit coupling brings. The real moments on uranium, and their order, may be quite different, and in many such metals they vanish.", "In its magnetic order, a distortion shifts atoms by up to 0.02 Å, which is averaged out in the structure that is given.", "Spin–orbit coupling takes the ground state's density of states at the Fermi level from 0.56 to 0.72 per eV per atom. So large a change may come from a sharp peak, and is then unreliable."]}, "run_times": {"this_property": ["The learned potential PET-OMat, first guess at the structure, which DFT may not use (32 atoms): 7 s on 4 vCPUs (AMD EPYC).", "The learned potential PET-OMat, screening and relaxations of candidate slabs, 4 runs (at most 96 atoms): from 63 s (1 face) to 3.5 min (8 faces) on 16 vCPUs, summing to 7.3 min.", "r²SCAN relaxation in a fixed cell, 2 runs (96 atoms, 16 k-points, spin-polarised, cell with vacuum): 19 min (7 steps) and 23 min (8 steps) on 32 vCPUs (Intel Xeon).", "r²SCAN relaxation in a fixed cell, 2 runs (64 atoms, spin-polarised, cell with vacuum): 7.1 min (16 k-points, 5 steps) and 19 min (20 k-points, 6 steps) on 16 vCPUs (Intel Xeon).", "r²SCAN single point, 7 runs (spin-polarised): from 4.5 min (32 atoms, 324 k-points) to 22 min (96 atoms, 25 k-points, cell with vacuum) on 16 vCPUs, summing to 81 min.", "Together these used 53 vCPU-hours.", "These runs were for 4 cuts of its faces together."]}}